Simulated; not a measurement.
{"formula": "CsErSiS4", "space_group": "P2_12_12_1", "property": "shifts of the vibrations at Γ with pressure", "method": {"name": "harmonic modes at Γ, from force constants by displacements in r²SCAN+rVV10, in cells with 2% less and more volume, with the shape and atoms relaxed", "program": "Our DFT code, with our own scripts for the modes and their slopes", "known_error": "In our tests on 14 insulators without moments, half of 62 measured slopes, all under 10 cm⁻¹ per GPa, were met within 0.4, and nine in ten within 1.1."}, "notes": ["A Grüneisen parameter is −d ln ν/d ln V, and a slope is that times the frequency over the bulk modulus, both at zero pressure and 0 K.", "Under 50 cm⁻¹ neither a Grüneisen parameter nor a slope counts as a value, since a small error in the forces can change them much.", "In our tests, two codes' Grüneisen parameters differed by up to 0.15 for lines above 170 cm⁻¹, and mostly by up to 0.4 for those from 90 to 150, and none under 90 was compared. For a line near 90 cm⁻¹ that pressure softens fast, they were −5.9 and −4.4.", "Polar modes are taken at their transverse frequencies.", "Our tests of these vibrations against measurement had no crystal with a partly filled 4f shell in the core.", "The remaining notes are on the crystal's structure and ground state.", "Er is calculated as trivalent, with its 4f electrons held in the core, so their moment and levels are left out. Its PAW file is pslibrary's, regenerated with an added f projector that was set by agreement with VASP.", "The gap in r²SCAN+rVV10 is usually too narrow, but the 4f levels that are left out, above all Pr's and Tb's, can really lie inside a wide gap, and make the real one narrower still."], "caution": "Some of these results are doubtful; see the notes after them.", "values": {"highest_mode_slope_cm-1_per_GPa": 7.8, "highest_mode_gruneisen_parameter": 0.4, "least_gruneisen_parameter_of_modes_from_50_cm-1": 0.2, "modes": [{"frequency_cm-1": 19, "symmetry": "B1", "allowed_in": "Raman and infrared", "gruneisen_parameter": null, "slope_cm-1_per_GPa": null, "kinetic_energy_and_motion": "Er 52%, S 38%"}, {"frequency_cm-1": 24, "symmetry": "A", "allowed_in": "Raman", "gruneisen_parameter": null, "slope_cm-1_per_GPa": null, "kinetic_energy_and_motion": "Er 49%, S 32%"}, {"frequency_cm-1": 30, "symmetry": "A", "allowed_in": "Raman", "gruneisen_parameter": null, "slope_cm-1_per_GPa": null, "kinetic_energy_and_motion": "Cs 99%"}, {"frequency_cm-1": 37, "symmetry": "B3", "allowed_in": "Raman and infrared", "gruneisen_parameter": null, "slope_cm-1_per_GPa": null, "kinetic_energy_and_motion": "Cs 69%, Er 18%"}, {"frequency_cm-1": 40, "symmetry": "B2", "allowed_in": "Raman and infrared", "gruneisen_parameter": null, "slope_cm-1_per_GPa": null, "kinetic_energy_and_motion": "Cs 99%"}, {"frequency_cm-1": 41, "symmetry": "B1", "allowed_in": "Raman and infrared", "gruneisen_parameter": null, "slope_cm-1_per_GPa": null, "kinetic_energy_and_motion": "Cs 97%"}, {"frequency_cm-1": 43, "symmetry": "B1", "allowed_in": "Raman and infrared", "gruneisen_parameter": null, "slope_cm-1_per_GPa": null, "kinetic_energy_and_motion": "Cs 91%"}, {"frequency_cm-1": 50, "symmetry": "B3", "allowed_in": "Raman and infrared", "gruneisen_parameter": null, "slope_cm-1_per_GPa": null, "kinetic_energy_and_motion": "Er 53%, S 29%"}, {"frequency_cm-1": 54, "symmetry": "B2", "allowed_in": "Raman and infrared", "gruneisen_parameter": 1.6, "slope_cm-1_per_GPa": 3.0, "kinetic_energy_and_motion": "Cs 63%, Er 25%"}, {"frequency_cm-1": 55, "symmetry": "B3", "allowed_in": "Raman and infrared", "gruneisen_parameter": 1.1, "slope_cm-1_per_GPa": 2.2, "kinetic_energy_and_motion": "Cs 83%"}, {"frequency_cm-1": 58, "symmetry": "A", "allowed_in": "Raman", "gruneisen_parameter": 1.4, "slope_cm-1_per_GPa": 2.7, "kinetic_energy_and_motion": "Cs 80%"}, {"frequency_cm-1": 66, "symmetry": "A", "allowed_in": "Raman", "gruneisen_parameter": 2.5, "slope_cm-1_per_GPa": 5.7, "kinetic_energy_and_motion": "Cs 93%"}, {"frequency_cm-1": 70, "symmetry": "B3", "allowed_in": "Raman and infrared", "gruneisen_parameter": 2.9, "slope_cm-1_per_GPa": 7.0, "kinetic_energy_and_motion": "Cs 94%"}, {"frequency_cm-1": 81, "symmetry": "B2", "allowed_in": "Raman and infrared", "gruneisen_parameter": 0.8, "slope_cm-1_per_GPa": 2.3, "kinetic_energy_and_motion": "Er 61%, Cs 25%"}, {"frequency_cm-1": 81, "symmetry": "A", "allowed_in": "Raman", "gruneisen_parameter": 0.6, "slope_cm-1_per_GPa": 1.8, "kinetic_energy_and_motion": "Er 86%"}, {"frequency_cm-1": 84, "symmetry": "B2", "allowed_in": "Raman and infrared", "gruneisen_parameter": 1.9, "slope_cm-1_per_GPa": 5.4, "kinetic_energy_and_motion": "Cs 66%, Er 30%"}, {"frequency_cm-1": 85, "symmetry": "B1", "allowed_in": "Raman and infrared", "gruneisen_parameter": 1.3, "slope_cm-1_per_GPa": 3.8, "kinetic_energy_and_motion": "Er 71%, Cs 19%"}, {"frequency_cm-1": 86, "symmetry": "B3", "allowed_in": "Raman and infrared", "gruneisen_parameter": 0.6, "slope_cm-1_per_GPa": 1.7, "kinetic_energy_and_motion": "Er 87%"}, {"frequency_cm-1": 86, "symmetry": "B1", "allowed_in": "Raman and infrared", "gruneisen_parameter": 2.2, "slope_cm-1_per_GPa": 6.4, "kinetic_energy_and_motion": "Cs 51%, Er 40%"}, {"frequency_cm-1": 89, "symmetry": "A", "allowed_in": "Raman", "gruneisen_parameter": 0.6, "slope_cm-1_per_GPa": 1.9, "kinetic_energy_and_motion": "Er 75%, S 18%"}, {"frequency_cm-1": 89, "symmetry": "B2", "allowed_in": "Raman and infrared", "gruneisen_parameter": 0.7, "slope_cm-1_per_GPa": 2.3, "kinetic_energy_and_motion": "Er 71%, S 16%"}, {"frequency_cm-1": 103, "symmetry": "B2", "allowed_in": "Raman and infrared", "gruneisen_parameter": 0.7, "slope_cm-1_per_GPa": 2.4, "kinetic_energy_and_motion": "S 67%, Er 24%; stretches Er–S"}, {"frequency_cm-1": 104, "symmetry": "A", "allowed_in": "Raman", "gruneisen_parameter": 0.7, "slope_cm-1_per_GPa": 2.7, "kinetic_energy_and_motion": "S 66%, Er 23%; stretches Er–S"}, {"frequency_cm-1": 128, "symmetry": "B3", "allowed_in": "Raman and infrared", "gruneisen_parameter": 1.3, "slope_cm-1_per_GPa": 5.7, "kinetic_energy_and_motion": "S 68%, Si 22%; shifts SiS₄ groups"}, {"frequency_cm-1": 128, "symmetry": "B1", "allowed_in": "Raman and infrared", "gruneisen_parameter": 1.3, "slope_cm-1_per_GPa": 5.6, "kinetic_energy_and_motion": "S 68%, Si 22%; shifts SiS₄ groups"}, {"frequency_cm-1": 137, "symmetry": "B2", "allowed_in": "Raman and infrared", "gruneisen_parameter": 1.5, "slope_cm-1_per_GPa": 6.9, "kinetic_energy_and_motion": "S 79%"}, {"frequency_cm-1": 137, "symmetry": "A", "allowed_in": "Raman", "gruneisen_parameter": 1.6, "slope_cm-1_per_GPa": 7.5, "kinetic_energy_and_motion": "S 80%"}, {"frequency_cm-1": 144, "symmetry": "A", "allowed_in": "Raman", "gruneisen_parameter": 1.1, "slope_cm-1_per_GPa": 5.6, "kinetic_energy_and_motion": "S 79%, Er 15%; stretches Er–S"}, {"frequency_cm-1": 145, "symmetry": "B2", "allowed_in": "Raman and infrared", "gruneisen_parameter": 1.2, "slope_cm-1_per_GPa": 5.9, "kinetic_energy_and_motion": "S 79%, Er 15%; stretches Er–S"}, {"frequency_cm-1": 148, "symmetry": "B1", "allowed_in": "Raman and infrared", "gruneisen_parameter": 0.8, "slope_cm-1_per_GPa": 4.0, "kinetic_energy_and_motion": "S 44%, Er 38%, Si 17%; stretches Er–S"}, {"frequency_cm-1": 149, "symmetry": "B3", "allowed_in": "Raman and infrared", "gruneisen_parameter": 0.9, "slope_cm-1_per_GPa": 4.7, "kinetic_energy_and_motion": "S 58%, Er 31%; stretches Er–S"}, {"frequency_cm-1": 153, "symmetry": "B1", "allowed_in": "Raman and infrared", "gruneisen_parameter": 1.0, "slope_cm-1_per_GPa": 5.4, "kinetic_energy_and_motion": "S 91%; turns SiS₄ groups"}, {"frequency_cm-1": 153, "symmetry": "B3", "allowed_in": "Raman and infrared", "gruneisen_parameter": 0.9, "slope_cm-1_per_GPa": 4.7, "kinetic_energy_and_motion": "S 93%; turns SiS₄ groups"}, {"frequency_cm-1": 154, "symmetry": "B1", "allowed_in": "Raman and infrared", "gruneisen_parameter": 1.2, "slope_cm-1_per_GPa": 6.3, "kinetic_energy_and_motion": "S 76%; turns SiS₄ groups"}, {"frequency_cm-1": 159, "symmetry": "B3", "allowed_in": "Raman and infrared", "gruneisen_parameter": 1.2, "slope_cm-1_per_GPa": 6.3, "kinetic_energy_and_motion": "S 74%"}, {"frequency_cm-1": 160, "symmetry": "B2", "allowed_in": "Raman and infrared", "gruneisen_parameter": 0.7, "slope_cm-1_per_GPa": 3.9, "kinetic_energy_and_motion": "S 73%, Si 22%"}, {"frequency_cm-1": 160, "symmetry": "A", "allowed_in": "Raman", "gruneisen_parameter": 0.8, "slope_cm-1_per_GPa": 4.4, "kinetic_energy_and_motion": "S 73%, Si 23%"}, {"frequency_cm-1": 169, "symmetry": "B1", "allowed_in": "Raman and infrared", "gruneisen_parameter": 1.0, "slope_cm-1_per_GPa": 5.8, "kinetic_energy_and_motion": "S 65%, Er 22%; stretches Er–S"}, {"frequency_cm-1": 173, "symmetry": "B3", "allowed_in": "Raman and infrared", "gruneisen_parameter": 0.83, "slope_cm-1_per_GPa": 5.0, "kinetic_energy_and_motion": "S 52%, Er 26%, Si 21%"}, {"frequency_cm-1": 179, "symmetry": "B2", "allowed_in": "Raman and infrared", "gruneisen_parameter": 0.87, "slope_cm-1_per_GPa": 5.4, "kinetic_energy_and_motion": "S 75%; stretches Er–S"}, {"frequency_cm-1": 179, "symmetry": "A", "allowed_in": "Raman", "gruneisen_parameter": 0.89, "slope_cm-1_per_GPa": 5.5, "kinetic_energy_and_motion": "S 75%; stretches Er–S"}, {"frequency_cm-1": 189, "symmetry": "A", "allowed_in": "Raman", "gruneisen_parameter": 1.08, "slope_cm-1_per_GPa": 7.0, "kinetic_energy_and_motion": "S 88%; stretches Er–S"}, {"frequency_cm-1": 189, "symmetry": "B2", "allowed_in": "Raman and infrared", "gruneisen_parameter": 1.08, "slope_cm-1_per_GPa": 7.0, "kinetic_energy_and_motion": "S 89%; stretches Er–S"}, {"frequency_cm-1": 195, "symmetry": "B3", "allowed_in": "Raman and infrared", "gruneisen_parameter": 0.86, "slope_cm-1_per_GPa": 5.8, "kinetic_energy_and_motion": "S 99%; turns SiS₄ groups"}, {"frequency_cm-1": 195, "symmetry": "B1", "allowed_in": "Raman and infrared", "gruneisen_parameter": 0.88, "slope_cm-1_per_GPa": 5.9, "kinetic_energy_and_motion": "S 99%; turns SiS₄ groups"}, {"frequency_cm-1": 207, "symmetry": "A", "allowed_in": "Raman", "gruneisen_parameter": 0.73, "slope_cm-1_per_GPa": 5.2, "kinetic_energy_and_motion": "S 93%; bends SiS₄ groups"}, {"frequency_cm-1": 208, "symmetry": "B2", "allowed_in": "Raman and infrared", "gruneisen_parameter": 0.7, "slope_cm-1_per_GPa": 5.0, "kinetic_energy_and_motion": "S 93%; stretches Er–S"}, {"frequency_cm-1": 227, "symmetry": "B1", "allowed_in": "Raman and infrared", "gruneisen_parameter": 0.68, "slope_cm-1_per_GPa": 5.3, "kinetic_energy_and_motion": "S 97%; bends SiS₄ groups"}, {"frequency_cm-1": 227, "symmetry": "B3", "allowed_in": "Raman and infrared", "gruneisen_parameter": 0.7, "slope_cm-1_per_GPa": 5.5, "kinetic_energy_and_motion": "S 97%; bends SiS₄ groups"}, {"frequency_cm-1": 229, "symmetry": "A", "allowed_in": "Raman", "gruneisen_parameter": 0.23, "slope_cm-1_per_GPa": 1.8, "kinetic_energy_and_motion": "S 90%; bends SiS₄ groups"}, {"frequency_cm-1": 229, "symmetry": "B2", "allowed_in": "Raman and infrared", "gruneisen_parameter": 0.24, "slope_cm-1_per_GPa": 1.9, "kinetic_energy_and_motion": "S 90%; bends SiS₄ groups"}, {"frequency_cm-1": 242, "symmetry": "B3", "allowed_in": "Raman and infrared", "gruneisen_parameter": 0.2, "slope_cm-1_per_GPa": 1.7, "kinetic_energy_and_motion": "S 90%; bends SiS₄ groups"}, {"frequency_cm-1": 243, "symmetry": "B1", "allowed_in": "Raman and infrared", "gruneisen_parameter": 0.21, "slope_cm-1_per_GPa": 1.8, "kinetic_energy_and_motion": "S 89%; bends SiS₄ groups"}, {"frequency_cm-1": 254, "symmetry": "A", "allowed_in": "Raman", "gruneisen_parameter": 0.47, "slope_cm-1_per_GPa": 4.1, "kinetic_energy_and_motion": "S 94%; bends SiS₄ groups"}, {"frequency_cm-1": 255, "symmetry": "B2", "allowed_in": "Raman and infrared", "gruneisen_parameter": 0.45, "slope_cm-1_per_GPa": 4.0, "kinetic_energy_and_motion": "S 94%; bends SiS₄ groups"}, {"frequency_cm-1": 264, "symmetry": "B1", "allowed_in": "Raman and infrared", "gruneisen_parameter": 0.4, "slope_cm-1_per_GPa": 3.7, "kinetic_energy_and_motion": "S 89%; bends SiS₄ groups"}, {"frequency_cm-1": 268, "symmetry": "B3", "allowed_in": "Raman and infrared", "gruneisen_parameter": 0.43, "slope_cm-1_per_GPa": 4.0, "kinetic_energy_and_motion": "S 91%; bends SiS₄ groups"}, {"frequency_cm-1": 278, "symmetry": "A", "allowed_in": "Raman", "gruneisen_parameter": 0.43, "slope_cm-1_per_GPa": 4.1, "kinetic_energy_and_motion": "S 91%; bends SiS₄ groups"}, {"frequency_cm-1": 278, "symmetry": "B2", "allowed_in": "Raman and infrared", "gruneisen_parameter": 0.43, "slope_cm-1_per_GPa": 4.1, "kinetic_energy_and_motion": "S 91%; bends SiS₄ groups"}, {"frequency_cm-1": 282, "symmetry": "B1", "allowed_in": "Raman and infrared", "gruneisen_parameter": 0.4, "slope_cm-1_per_GPa": 3.9, "kinetic_energy_and_motion": "S 91%; bends SiS₄ groups"}, {"frequency_cm-1": 282, "symmetry": "B3", "allowed_in": "Raman and infrared", "gruneisen_parameter": 0.39, "slope_cm-1_per_GPa": 3.8, "kinetic_energy_and_motion": "S 91%; bends SiS₄ groups"}, {"frequency_cm-1": 294, "symmetry": "A", "allowed_in": "Raman", "gruneisen_parameter": 0.4, "slope_cm-1_per_GPa": 4.0, "kinetic_energy_and_motion": "S 90%; bends SiS₄ groups"}, {"frequency_cm-1": 295, "symmetry": "B2", "allowed_in": "Raman and infrared", "gruneisen_parameter": 0.42, "slope_cm-1_per_GPa": 4.3, "kinetic_energy_and_motion": "S 90%; bends SiS₄ groups"}, {"frequency_cm-1": 300, "symmetry": "B1", "allowed_in": "Raman and infrared", "gruneisen_parameter": 0.42, "slope_cm-1_per_GPa": 4.4, "kinetic_energy_and_motion": "S 89%; bends SiS₄ groups"}, {"frequency_cm-1": 302, "symmetry": "B3", "allowed_in": "Raman and infrared", "gruneisen_parameter": 0.43, "slope_cm-1_per_GPa": 4.5, "kinetic_energy_and_motion": "S 89%; bends SiS₄ groups"}, {"frequency_cm-1": 409, "symmetry": "A", "allowed_in": "Raman", "gruneisen_parameter": 0.36, "slope_cm-1_per_GPa": 5.1, "kinetic_energy_and_motion": "S 100%; stretches Si–S symmetrically"}, {"frequency_cm-1": 409, "symmetry": "B2", "allowed_in": "Raman and infrared", "gruneisen_parameter": 0.36, "slope_cm-1_per_GPa": 5.1, "kinetic_energy_and_motion": "S 100%; stretches Si–S symmetrically"}, {"frequency_cm-1": 412, "symmetry": "B1", "allowed_in": "Raman and infrared", "gruneisen_parameter": 0.34, "slope_cm-1_per_GPa": 4.9, "kinetic_energy_and_motion": "S 100%; stretches Si–S symmetrically"}, {"frequency_cm-1": 412, "symmetry": "B3", "allowed_in": "Raman and infrared", "gruneisen_parameter": 0.35, "slope_cm-1_per_GPa": 4.9, "kinetic_energy_and_motion": "S 100%; stretches Si–S symmetrically"}, {"frequency_cm-1": 501, "symmetry": "A", "allowed_in": "Raman", "gruneisen_parameter": 0.25, "slope_cm-1_per_GPa": 4.4, "kinetic_energy_and_motion": "Si 61%, S 39%; stretches Si–S antisymmetrically"}, {"frequency_cm-1": 502, "symmetry": "B2", "allowed_in": "Raman and infrared", "gruneisen_parameter": 0.26, "slope_cm-1_per_GPa": 4.4, "kinetic_energy_and_motion": "Si 61%, S 39%; stretches Si–S antisymmetrically"}, {"frequency_cm-1": 504, "symmetry": "B1", "allowed_in": "Raman and infrared", "gruneisen_parameter": 0.23, "slope_cm-1_per_GPa": 4.1, "kinetic_energy_and_motion": "Si 61%, S 39%; stretches Si–S antisymmetrically"}, {"frequency_cm-1": 505, "symmetry": "B3", "allowed_in": "Raman and infrared", "gruneisen_parameter": 0.23, "slope_cm-1_per_GPa": 4.0, "kinetic_energy_and_motion": "Si 61%, S 39%; stretches Si–S antisymmetrically"}, {"frequency_cm-1": 541, "symmetry": "A", "allowed_in": "Raman", "gruneisen_parameter": 0.22, "slope_cm-1_per_GPa": 4.1, "kinetic_energy_and_motion": "Si 63%, S 37%; stretches Si–S antisymmetrically"}, {"frequency_cm-1": 542, "symmetry": "B2", "allowed_in": "Raman and infrared", "gruneisen_parameter": 0.23, "slope_cm-1_per_GPa": 4.3, "kinetic_energy_and_motion": "Si 63%, S 37%; stretches Si–S antisymmetrically"}, {"frequency_cm-1": 548, "symmetry": "B1", "allowed_in": "Raman and infrared", "gruneisen_parameter": 0.23, "slope_cm-1_per_GPa": 4.4, "kinetic_energy_and_motion": "Si 62%, S 38%; stretches Si–S antisymmetrically"}, {"frequency_cm-1": 551, "symmetry": "B3", "allowed_in": "Raman and infrared", "gruneisen_parameter": 0.26, "slope_cm-1_per_GPa": 4.9, "kinetic_energy_and_motion": "Si 63%, S 36%; stretches Si–S antisymmetrically"}, {"frequency_cm-1": 564, "symmetry": "A", "allowed_in": "Raman", "gruneisen_parameter": 0.39, "slope_cm-1_per_GPa": 7.6, "kinetic_energy_and_motion": "Si 66%, S 34%; stretches Si–S antisymmetrically"}, {"frequency_cm-1": 565, "symmetry": "B1", "allowed_in": "Raman and infrared", "gruneisen_parameter": 0.43, "slope_cm-1_per_GPa": 8.3, "kinetic_energy_and_motion": "Si 66%, S 34%; stretches Si–S antisymmetrically"}, {"frequency_cm-1": 569, "symmetry": "B2", "allowed_in": "Raman and infrared", "gruneisen_parameter": 0.41, "slope_cm-1_per_GPa": 8.0, "kinetic_energy_and_motion": "Si 66%, S 34%; stretches Si–S antisymmetrically"}, {"frequency_cm-1": 573, "symmetry": "B3", "allowed_in": "Raman and infrared", "gruneisen_parameter": 0.4, "slope_cm-1_per_GPa": 7.8, "kinetic_energy_and_motion": "Si 63%, S 37%; stretches Si–S antisymmetrically"}], "bulk_modulus_GPa": 29, "percent_change_of_axes_for_1_percent_of_volume": {"a": 0.32, "b": 0.23, "c": 0.44}}, "structure": {"cell": {"a": 6.267, "b": 6.633, "c": 17.537}, "sites": [["Cs", "4a", 0.001, 0.0102, 0.0309], ["Er", "4a", 0.2078, 0.5186, 0.7281], ["Si", "4a", 0.2098, 0.0205, 0.3324], ["S", "4a", 0.0571, 0.5155, 0.0955], ["S", "4a", 0.0641, 0.7465, 0.8528], ["S", "4a", 0.1021, 0.2459, 0.8437], ["S", "4a", 0.1055, 0.0769, 0.2196]], "relaxed_in": "r²SCAN+rVV10", "starting_structure": "a measured one from the Crystallography Open Database"}, "ground_state": {"method": "r²SCAN+rVV10", "program": "our DFT code", "energy_above_hull_meV_per_atom": 0, "magnetic_order_without_4f_moments": "none"}, "notes_on_the_results": {"notes": ["The lowest frequency is too near zero to tell whether the crystal would distort, since for such a vibration a real one under 20 cm⁻¹ can't be told from an imaginary one.", "A separate calculation of its harmonic spectrum, by frozen waves, found no imaginary mode at its own wavevectors."]}, "run_times": {"this_property": ["Our DFT code, r²SCAN+rVV10 relaxation in a fixed cell, 6 runs (28 atoms, 60 k-points): from 25 s (1 step) to 71 s (5 steps) on 16 vCPUs (AMD EPYC), summing to 5.3 min.", "Our DFT code, r²SCAN+rVV10 finite-difference Γ-point phonons with their ground state, 3 runs (28 atoms, 18 k-points): 42 to 70 min each on 16 vCPUs (Intel Xeon), summing to 2.7 h.", "Together these used 45 vCPU-hours."]}}